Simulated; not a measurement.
{"formula": "MgIrF6", "space_group": "R-3", "property": "shifts of the vibrations at Γ with pressure", "method": {"name": "harmonic modes at Γ, from force constants by displacements in r²SCAN, in cells with 2% less and more volume, with the shape and atoms relaxed, in the same magnetic order", "program": "The DFT code, with our own scripts for the modes and their slopes", "known_error": "We haven't tested a magnet's slopes against measurement, but in 14 insulators without moments, half of 62 measured slopes, all under 10 cm⁻¹ per GPa, were met within 0.4."}, "notes": ["A Grüneisen parameter is −d ln ν/d ln V, and a slope is that times the frequency over the bulk modulus, both at zero pressure and 0 K.", "In our tests, two codes' Grüneisen parameters differed by up to 0.15 for lines above 170 cm⁻¹, and mostly by up to 0.4 for those from 90 to 150, and none under 90 was compared. For a line near 90 cm⁻¹ that pressure softens fast, they were −5.9 and −4.4.", "Polar modes are taken at their transverse frequencies.", "The values leave out spin–orbit coupling.", "The remaining notes are on the crystal's structure and ground state.", "With spin–orbit coupling a gap in r²SCAN is usually too narrow, so it needn't be nearer the real one than the gap without.", "The magnetic orders were compared without spin–orbit coupling, which is strong on Ir, and can change which is lowest.", "r²SCAN can choose the wrong magnetic order, or give one to a crystal that really has none."], "caution": "The crystal's structure or ground state is in some doubt; see the notes after the results.", "values": {"highest_mode_slope_cm-1_per_GPa": 0.9, "highest_mode_gruneisen_parameter": 0.04, "least_gruneisen_parameter_of_modes_from_50_cm-1": -0.09, "modes": [{"frequency_cm-1": 132, "symmetry": "Eg", "allowed_in": "Raman", "gruneisen_parameter": 2.8, "slope_cm-1_per_GPa": 12.7, "kinetic_energy_and_motion": "F 100%"}, {"frequency_cm-1": 199, "symmetry": "Eu", "allowed_in": "infrared", "gruneisen_parameter": -0.09, "slope_cm-1_per_GPa": -0.6, "kinetic_energy_and_motion": "F 95%"}, {"frequency_cm-1": 214, "symmetry": "Ag", "allowed_in": "Raman", "gruneisen_parameter": 2.5, "slope_cm-1_per_GPa": 18.7, "kinetic_energy_and_motion": "F 100%"}, {"frequency_cm-1": 243, "symmetry": "Au", "allowed_in": "infrared", "gruneisen_parameter": 0.15, "slope_cm-1_per_GPa": 1.3, "kinetic_energy_and_motion": "F 79%, Ir 21%"}, {"frequency_cm-1": 244, "symmetry": "Ag", "allowed_in": "Raman", "gruneisen_parameter": 0.83, "slope_cm-1_per_GPa": 7.1, "kinetic_energy_and_motion": "F 100%"}, {"frequency_cm-1": 252, "symmetry": "Eg", "allowed_in": "Raman", "gruneisen_parameter": 0.88, "slope_cm-1_per_GPa": 7.8, "kinetic_energy_and_motion": "F 100%"}, {"frequency_cm-1": 258, "symmetry": "Au", "allowed_in": "infrared", "gruneisen_parameter": 0.42, "slope_cm-1_per_GPa": 3.8, "kinetic_energy_and_motion": "F 67%, Mg 33%"}, {"frequency_cm-1": 261, "symmetry": "Eu", "allowed_in": "infrared", "gruneisen_parameter": 0.04, "slope_cm-1_per_GPa": 0.3, "kinetic_energy_and_motion": "F 47%, Mg 35%, Ir 18%"}, {"frequency_cm-1": 384, "symmetry": "Eu", "allowed_in": "infrared", "gruneisen_parameter": 0.86, "slope_cm-1_per_GPa": 11.5, "kinetic_energy_and_motion": "Mg 54%, F 38%; stretches Mg–F"}, {"frequency_cm-1": 387, "symmetry": "Au", "allowed_in": "infrared", "gruneisen_parameter": 1.1, "slope_cm-1_per_GPa": 14.8, "kinetic_energy_and_motion": "Mg 59%, F 35%; stretches Mg–F"}, {"frequency_cm-1": 406, "symmetry": "Eg", "allowed_in": "Raman", "gruneisen_parameter": 0.55, "slope_cm-1_per_GPa": 7.8, "kinetic_energy_and_motion": "F 100%; stretches Ir–F"}, {"frequency_cm-1": 570, "symmetry": "Au", "allowed_in": "infrared", "gruneisen_parameter": 0.23, "slope_cm-1_per_GPa": 4.6, "kinetic_energy_and_motion": "F 85%; stretches Ir–F"}, {"frequency_cm-1": 570, "symmetry": "Eu", "allowed_in": "infrared", "gruneisen_parameter": 0.16, "slope_cm-1_per_GPa": 3.3, "kinetic_energy_and_motion": "F 86%; stretches Ir–F"}, {"frequency_cm-1": 652, "symmetry": "Ag", "allowed_in": "Raman", "gruneisen_parameter": 0.04, "slope_cm-1_per_GPa": 0.9, "kinetic_energy_and_motion": "F 100%; stretches Ir–F"}], "bulk_modulus_GPa": 29, "percent_change_of_axes_for_1_percent_of_volume": {"a": 0.52, "c": -0.03}}, "structure": {"cell": {"a": 5.025, "c": 13.673}, "sites": [["Mg", "3a", 0, 0, 0], ["Ir", "3b", 0, 0, 0.5], ["F", "18f", 0.0059, 0.3696, 0.2498]], "relaxed_in": "r²SCAN", "starting_structure": "a calculated one, made by putting other elements into a structure from the Materials Project or the Crystallography Open Database and relaxing it with the learned potential PET-OMat"}, "ground_state": {"method": "r²SCAN", "program": "dft", "energy_above_hull_meV_per_atom": 0, "magnetic_order": "ferromagnetic", "kind_of_order_is_decided_in_this_method": false}, "notes_on_the_results": {"notes": ["A separate calculation of its harmonic spectrum, by frozen waves, found no imaginary mode at its own wavevectors.", "The remaining notes are on the crystal's structure and ground state.", "The magnetic order is undecided, since the lowest states are too close to rank with confidence.", "The gap depends on the order: in r²SCAN and on the same k-points, another state, with opposed spins and no net moment, has a gap that is 0.06 eV wider.", "Without a U, the gap in r²SCAN of a compound with moments on an open d shell can be several times too narrow.", "Spin–orbit coupling takes the ground state's largest spin moment from 0.52 to 0.31 μB."]}, "run_times": {"this_property": ["r²SCAN relaxation in a fixed cell, 5 runs (8 atoms, 432 k-points, spin-polarised): from 10 s (3 steps) to 13 s (4 steps) on 16 vCPUs, summing to 57 s.", "r²SCAN finite-difference Γ-point phonons with their ground state, 3 runs (8 atoms, 432 k-points, spin-polarised): 2.6 to 2.9 min each on 16 vCPUs (Intel Xeon), summing to 8.2 min.", "Together these used 2.4 vCPU-hours."]}}